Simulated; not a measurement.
{"formula": "Ba2Ga2Ge", "space_group": "C2/m", "property": "relaxed structure and formation energy", "method": {"name": "r²SCAN", "program": "dft", "known_error": "On alloys and other crystals with few anions or none in our tests, it missed measured formation enthalpies by 0.05 eV per atom and volumes by 1.5% on average. Its competing phases and elements may have used any of our builds. Put on one zero, their energies agreed within 0.13 meV per atom in nine of ten, but about one magnetic run in fifty ended in another state."}, "notes": ["A learned potential took the relaxation's first steps, and DFT finished it. No distortion of lower symmetry was looked for, except any that an order of spins or orbitals brings, so the crystal may be unstable against one.", "The hull is built from a list of measured and predicted phases of these elements, in the same method. Most of those were relaxed by a learned potential and then loosely by DFT, which in a few left the potential's cell as it was.", "The states at the Fermi level are averaged over about 0.1 eV.", "A label such as Ba1 counts that element's sites, in the structure's order.", "The formation energy is relative to bcc Ba, α-Ga and diamond Ge.", "Our list of phases has no other structure of this formula, so none was compared."], "structure": {"cell": {"a": 12.766, "b": 4.341, "c": 11.909, "beta": 110.23}, "sites": [["Ba", "4i", 0.0989, 0, 0.3997], ["Ba", "4i", 0.2912, 0, 0.8612], ["Ga", "4i", 0.0255, 0, 0.9098], ["Ga", "4i", 0.3752, 0, 0.3661], ["Ge", "4i", 0.4327, 0, 0.1795]], "relaxed_in": "r²SCAN", "before_relaxation": {"source": "a calculated one from the Alexandria database", "space_group": "C2/m", "cell": {"a": 12.847, "b": 4.404, "c": 11.978, "beta": 111.22}, "sites": [["Ba", "4i", 0.102, 0, 0.3983], ["Ba", "4i", 0.2897, 0, 0.8601], ["Ga", "4i", 0.0275, 0, 0.9106], ["Ga", "4i", 0.38, 0, 0.3728], ["Ge", "4i", 0.4331, 0, 0.1808]]}}, "values": {"formation_energy_eV_per_atom": -0.572, "energy_above_hull_meV_per_atom": 77, "cohesive_energy_eV_per_atom": 3.3, "band_gap_eV": 0.0, "states_at_fermi_level_per_eV_per_atom": 0.43, "unenhanced_sommerfeld_coefficient_mJ_per_K2_per_mol_of_atoms": 1.01, "density_g_per_cm3": 5.22, "volume_Å3_per_atom": 30.96, "magnetic_order": "none", "dimensions_of_bonding": 3, "is_polar": false, "nearest_neighbours_Å": {"Ga–Ga": 2.45, "Ga–Ge": 2.55, "Ba–Ga": 3.46, "Ba–Ge": 3.49}, "neighbours": {"Ba1": "6 Ga at 3.46 to 3.68 Å, 2 Ge at 3.50 Å and 7 Ba at 4.03 to 4.40 Å", "Ba2": "4 Ge (2 at 3.49, 1 at 3.59 and 1 at 3.72 Å), 7 Ga (2 at 3.55, 2 at 3.58 and 3 at 3.63 Å) and 6 Ba (2 at 4.34, 2 at 4.38 and 2 at 4.40 Å)", "Ga1": "1 Ga at 2.45 Å, 2 Ge at 2.55 Å and 6 Ba (1 at 3.47, 2 at 3.58 and 3 at 3.63 Å)", "Ga2": "1 Ge at 2.57 Å, 7 Ba at 3.46 to 3.68 Å and 1 Ga at 3.65 Å", "Ge": "3 Ga (2 at 2.55 and 1 at 2.57 Å) and 6 Ba at 3.49 to 3.72 Å"}, "lowest_mixture_of_other_formulas": [{"formula": "Ba3Ga2Ge2", "space_group": "Immm", "share_of_atoms": 0.7, "formation_energy_eV_per_atom": -0.68, "structure_is_by_analogy": true}, {"formula": "BaGa2", "space_group": "P6/mmm", "share_of_atoms": 0.3, "formation_energy_eV_per_atom": -0.577, "structure_is_from": "the Materials Project"}], "energy_above_that_mixture_meV_per_atom": 77}, "notes_on_the_results": {"notes": ["No lower state came from starting with parallel or opposed spins."]}, "run_times": {"relaxation_and_ground_state": ["The learned potential PET-MAD, first guess at the structure, which DFT may not use (10 atoms): 18 s on 4 vCPUs (AMD EPYC).", "r²SCAN single point, 4 runs (10 atoms): from 13 s (120 k-points, light settings) to 20 s (36 k-points, spin-polarised) on 4 vCPUs (AMD EPYC), summing to 69 s.", "r²SCAN single point, 8 runs: from 10 s (10 atoms, 135 k-points, spin-polarised, light settings) to 31 s (20 atoms, 64 k-points, spin-polarised, light settings) on 16 vCPUs (AMD EPYC), summing to 2.2 min.", "r²SCAN relaxation (10 atoms, 144 k-points, 8 steps): 21 s on 16 vCPUs (AMD EPYC).", "r²SCAN single point with band energies (10 atoms, 162 k-points, bands at 218 k-points): 22 s on 16 vCPUs (AMD EPYC).", "Together these used 52 vCPU-minutes."]}}